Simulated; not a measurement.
{"formula": "Cs8Au4HBr3", "space_group": "R-3m", "property": "electric field gradients and quadrupole couplings", "method": {"name": "r²SCAN+rVV10", "program": "dft", "known_error": "These runs use's own PAW data, which differ from the ground state's."}, "notes": ["The gradients are for atoms at rest. Vzz is the tensor's principal value of largest size. A coupling is the size of eQVzz/h, for the isotope's tabulated quadrupole moment Q (Stone, IAEA, INDC(NDS)-0833, 2021). A site's number counts its element's sites in the structure's order.", "Spin–orbit coupling is left out, which can move the gradients at and beside Au. In our tests it moved some heavy elements' by next to nothing, and Bi's in Bi₂Se₃ by over half.", "Our tests had no ²H.", "The remaining notes are on the crystal's structure and ground state.", "In our tests on compounds of Rh, Ir, Pd, Pt or Au with oxygen or a halogen, the gap in r²SCAN+rVV10 was typically 30 to 50% narrower than HSE06's, which may itself be too wide."], "caution": "Some of these results are doubtful; see the notes after them.", "values": {"sites": {"Cs1": {"Vzz_1e21_V_per_m2": -0.32, "asymmetry": 0.0, "isotope": "133Cs", "quadrupole_coupling_size_MHz": 0.027, "highest_NQR_line_MHz": 0.006}, "Cs2": {"Vzz_1e21_V_per_m2": 1.06, "asymmetry": 0.31, "isotope": "133Cs", "quadrupole_coupling_size_MHz": 0.088, "highest_NQR_line_MHz": 0.019}, "Au1": {"Vzz_1e21_V_per_m2": 0.2, "asymmetry": 0.0, "Vzz_axis": "along c", "isotope": "197Au", "quadrupole_coupling_size_MHz": 2.67, "highest_NQR_line_MHz": 1.34}, "Au2": {"Vzz_1e21_V_per_m2": -1.14, "asymmetry": 0.96, "Vzz_axis": "at right angles to c", "isotope": "197Au", "quadrupole_coupling_size_MHz": 15.0, "highest_NQR_line_MHz": 8.58}, "H": {"Vzz_1e21_V_per_m2": 0.0}, "Br": {"Vzz_1e21_V_per_m2": -0.51, "asymmetry": 0.85, "isotope": "79Br", "quadrupole_coupling_size_MHz": 3.77, "highest_NQR_line_MHz": 2.1}}}, "structure": {"cell": {"a": 10.013, "c": 24.85}, "sites": [["Cs", "6c", 0, 0, 0.2506], ["Cs", "18h", 0.1599, 0.8401, 0.5803], ["Au", "3a", 0, 0, 0], ["Au", "9e", 0.5, 0, 0], ["H", "3b", 0, 0, 0.5], ["Br", "9d", 0.5, 0, 0.5]], "relaxed_in": "r²SCAN+rVV10", "starting_structure": "a calculated one from the Alexandria database"}, "ground_state": {"method": "r²SCAN+rVV10", "program": "dft", "energy_above_hull_meV_per_atom": 84, "magnetic_order": "none"}, "notes_on_the_results": {"notes": ["By Löwdin's projections in the DFT code, Au1's d orbitals hold 9.85 electrons, and dxy + dx²−y² − (dxz + dyz)/2 − dz² is 0.00, with z along the axis of Vzz; Au2's d orbitals hold 9.82 electrons, and dxy + dx²−y² − (dxz + dyz)/2 − dz² is 0.00, with z along the axis of Vzz. These counts move charge from anions to cations, so they compare only between sites with like neighbours, and to about 0.03 electron. A positive imbalance makes Vzz more positive, but uneven p orbitals, which aren't counted, often outweigh it.", "At H, Vzz is under 0.005 in size, and is counted as zero.", "The gradient at Au1 and Au2 is less sure than the known error says. Those of linear gold(I) were 11 to 38% too small, and those of square-planar gold(III) up to 1.9 mm/s off, most of all where the measured one is near zero.", "Where the asymmetry is near 1, Vzz's sign and axis say little."]}, "run_times": {"this_property": ["r²SCAN+rVV10 single point with electric field gradients (16 atoms, 4×4×4 k-mesh): 56 s on 4 vCPUs (Intel Xeon).", "r²SCAN+rVV10 single point (16 atoms, 4×4×4 k-mesh): 98 s on 4 vCPUs (Intel Xeon).", "Together these used 10 vCPU-minutes."]}}